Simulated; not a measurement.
{"formula": "Sr6Sb3As", "space_group": "P2_1/c", "property": "Mössbauer parameters", "of": {"nucleus": "121Sb"}, "method": {"name": "r²SCAN+rVV10", "program": "dft", "known_error": "In our tests its isomer shifts missed 16 measured ones by 0.5 mm/s on average, and its quadrupole couplings missed 83 measured ones of various elements, three of them Sb's, by 10% in the median."}, "notes": ["The parameters are for atoms at rest. Velocities are for the γ ray of 37.13 keV. The coupling is eQVzz, for the ground level's tabulated quadrupole moment Q of −543 mb (Stone, IAEA, INDC(NDS)-0833, 2021). A site's number counts its element's sites in the structure's order.", "The isomer shift is against InSb, from the density at the nucleus by a straight line that is fitted to the measured shifts of 16 sites. In our tests that line put InSb itself at +0.47 mm/s, and not at zero. How well it ranks similar crystals hasn't been tested.", "Spin–orbit coupling is left out, which can move the gradients at and beside Sb. In our tests it moved some heavy elements' by next to nothing, and Bi's in Bi₂Se₃ by over half.", "The remaining notes are on the crystal's structure and ground state.", "The gap in r²SCAN+rVV10 is typically 20 to 30% too narrow, by our tests."], "values": {"sites": {"Sb1": {"isomer_shift_mm_per_s": 1.33, "quadrupole_coupling_mm_per_s": -4.03, "Vzz_1e21_V_per_m2": 9.19, "asymmetry": 0.66, "Vzz_axis": "at 65° to its shortest bond (to Sr)"}, "Sb2": {"isomer_shift_mm_per_s": 1.11, "quadrupole_coupling_mm_per_s": 2.67, "Vzz_1e21_V_per_m2": -6.1, "asymmetry": 0.52, "Vzz_axis": "at 16° to its shortest bond (to Sr)"}}, "mean_isomer_shift_mm_per_s": 1.18}, "structure": {"cell": {"a": 8.026, "b": 8.586, "c": 13.899, "beta": 124.9}, "sites": [["Sr", "4e", 0.1259, 0.1821, 0.4335], ["Sr", "4e", 0.2469, 0.6971, 0.4258], ["Sr", "4e", 0.4017, 0.0725, 0.257], ["Sb", "2a", 0, 0, 0], ["Sb", "4e", 0.2219, 0.0777, 0.7475], ["As", "2d", 0.5, 0, 0.5]], "relaxed_in": "r²SCAN+rVV10", "starting_structure": "a calculated one from the Alexandria database"}, "ground_state": {"method": "r²SCAN+rVV10", "program": "dft", "energy_above_hull_meV_per_atom": 61, "magnetic_order": "none"}, "notes_on_the_results": {"notes": ["By Löwdin's projections, Sb1's valence shell holds 1.46 s and 4.12 p electrons, of which the p orbital along the axis of Vzz holds 1.35 electrons, and the two across it 1.39 each on average; Sb2's valence shell holds 1.52 s and 4.09 p electrons, of which the p orbital along the axis of Vzz holds 1.38 electrons, and the two across it 1.35 each on average. These counts move charge from anions to cations, so they compare only between sites with like neighbours, and to about 0.03 electron. In our tests an imbalance of under 0.2 electron followed the gradient poorly. In a few test crystals an s electron was worth about −19 mm/s of shift, and a p electron +1."]}, "run_times": {"this_property": ["r²SCAN+rVV10 single point with electric field gradients (20 atoms, 60 k-points): 18 s on 16 vCPUs (AMD EPYC).", "r²SCAN+rVV10 single point (20 atoms, 60 k-points): 28 s on 16 vCPUs (AMD EPYC).", "Together these used 12 vCPU-minutes."]}}